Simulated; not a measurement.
{"series": "Capture at the levels of C_Si–Na_i in silicon", "what_changes": "the charge", "about": "These values are gathered from the members' own records, and the series may have further members that aren't given here. A pair of members is compared in the methods that have both. The methods disagree on it if two put it in opposite orders, each by more than any stated margin, and it's otherwise too close to tell if one is within that margin. Signs are counted likewise. A percentage is null where the mean size is within the margin. Agreement between methods doesn't show that they're right.", "quantities": [{"quantity": "the level above the valence band, in eV", "methods_and_checks": ["DFT, in supercells of 120 to 224 sites, with the screened hybrid HSE06, r²SCAN with 1/ε∞ of exact exchange (DD-r²SCAN), the middle-range hybrid HISS and plain r²SCAN. Each has its own band edges and its own curves, along the line between the two charges' minima. A small v is a vacancy. HSE06's levels passed their lab check, missing 55 measured ones, mostly in Si, Ge and GaN, by 0.13 eV on average (10% of the gap), while HISS's and r²SCAN's failed it. HSE06's differences within a host missed by 0.14 eV, nearly their own mean size, its only three in oxides were about 0.4 eV too shallow, and no gate oxide or silicon nitride was checked."], "members": [{"member": "(+1/0)", "note": "0 is never the stable charge. Its own record has further notes.", "HSE06": 1.05, "DD-r²SCAN": 0.94, "HISS": 1.25, "r²SCAN": 0.71}, {"member": "(0/-1)", "note": "0 is never the stable charge. Its own record has further notes.", "HSE06": 0.72, "HISS": 1.03, "r²SCAN": 0.52}]}, {"quantity": "the mean of the two charges' relaxation energies, in eV", "methods_and_checks": ["DFT, in supercells of 120 to 224 sites, with the screened hybrid HSE06, r²SCAN with 1/ε∞ of exact exchange (DD-r²SCAN), the middle-range hybrid HISS and plain r²SCAN. Each has its own band edges and its own curves, along the line between the two charges' minima. A small v is a vacancy. These missed their lab check: 20 in HSE06, mostly in GaN, were too large by 0.17 eV on average (53% of their mean), as an offset and not a factor, though changes within a host were good to 28%."], "members": [{"member": "(+1/0)", "note": "0 is never the stable charge. Its own record has further notes. HSE06's, DD-r²SCAN's, HISS's and r²SCAN's rest on an extended curve.", "DD-r²SCAN": 0.75, "HISS": 0.9}, {"member": "(0/-1)", "note": "0 is never the stable charge. Its own record has further notes.", "HSE06": 0.19, "DD-r²SCAN": 0.19, "HISS": 0.22, "r²SCAN": 0.17}]}, {"quantity": "the classical barrier to capturing an electron, in eV, where the level is in the gap and the curves give one under 2.5", "methods_and_checks": ["DFT, in supercells of 120 to 224 sites, with the screened hybrid HSE06, r²SCAN with 1/ε∞ of exact exchange (DD-r²SCAN), the middle-range hybrid HISS and plain r²SCAN. Each has its own band edges and its own curves, along the line between the two charges' minima. A small v is a vacancy. These missed their lab check: half of 16 in HSE06 were 0.12 to 2.3 eV where the measured activation energy is under 0.09, so a high one doesn't show that the real capture is slow."], "members": [{"member": "(+1/0)", "note": "0 is never the stable charge. Its own record has further notes. HSE06's, DD-r²SCAN's, HISS's and r²SCAN's rest on an extended curve."}, {"member": "(0/-1)", "note": "0 is never the stable charge. Its own record has further notes.", "DD-r²SCAN": 0.09, "HISS": 0.06, "r²SCAN": 0.02}]}]}